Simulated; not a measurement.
{"formula": "Na2LiGaAs2", "space_group": "Cmce", "property": "lattice thermal conductivity", "of": {"temperature_K": 600}, "method": {"name": "the phonons' Boltzmann equation with three-phonon, four-phonon and isotope scattering, and wave-like tunnelling between branches, on forces from r²SCAN", "program": "The DFT code, phono3py 4.13 and FourPhonon 1.3, with our own scripts for the force constants", "known_error": "In our tests near 300 K, some in PBEsol, crystals that were too anharmonic for this method or had imaginary modes came out at 0.3 to 4 times the measured value."}, "notes": ["An element's sites are numbered in the order in which the structure lists them.", "Wavevectors q are in the reciprocal axes of the conventional cell.", "The remaining notes are on the crystal's structure and ground state.", "The gap in r²SCAN is typically 20 to 30% too narrow, by our tests."], "caution": "Some of these results are doubtful; see the notes after them.", "structure": {"cell": {"a": 12.007, "b": 13.967, "c": 5.879}, "sites": [["Na", "8e", 0.25, 0.1774, 0.25], ["Na", "8f", 0, 0.1758, 0.7204], ["Li", "8d", 0.3805, 0, 0], ["Ga", "8d", 0.1317, 0, 0], ["As", "8e", 0.25, 0.3931, 0.25], ["As", "8f", 0, 0.1065, 0.2176]], "relaxed_in": "r²SCAN", "starting_structure": "a measured one from the Crystallography Open Database"}, "values": {"conductivity_W_per_m_K": null}, "ground_state": {"method": "r²SCAN", "program": "dft", "energy_above_hull_meV_per_atom": 0, "magnetic_order": "none"}, "notes_on_the_results": {"notes": ["The conductivity isn't settled, since in displacements as large as thermal motion's at 600 K the cubic forces are 34.4% of the harmonic ones, and we trust force constants of the lattice at rest only up to 30%. Its phonons' widths are on average 4.8% of their frequencies. The fitted force constants give no imaginary phonon.", "The solution itself came to 1.23 W/(m K), as a mean over directions. That and the figures below may be far off, and count as no values. In our tests, crystals that were too anharmonic mostly came out at 0.4 to 0.9 times their measured conductivities, but CuI at 4 times. The force constants were fitted to the forces in 58 randomly displaced supercells, with Born charges found by perturbation theory with r²SCAN.", "By direction, the solution came to 1.46 W/(m K) along a, 0.83 along b and 1.40 along c.", "The heat capacity is 1.98 MJ/(m³ K). In displacements as large as classical thermal motion's, the cubic forces are 34% of the harmonic ones. The strongest bonds set that figure, which says little of a loosely held atom. Over all the modes, most of which carry little heat, the phonons' widths are on average 4.8% of their frequencies, and would be 2.3% without four-phonon scattering. Four-phonon collisions make 16% of the scattering of those that carry the heat.", "Half of the heat is carried by phonons below 50 cm⁻¹, and nine tenths below 94, in a spectrum that reaches 392 and whose widest gap runs from 238 to 317. Half is carried by free paths of over 9.5 nm, in modes that hold 0.97% of the heat capacity. Half is carried by phonons that are faster than 2.4 km/s, and half by those that live longer than 3.5 ps. These medians follow whichever modes still carry the heat, so more scattering can raise them.", "By frequency, in steps of 20 cm⁻¹ from zero, the shares of the heat are 8, 30, 24, 21, 8, 2 and 2%, with 5% above 140. By branch, counted from the lowest at each wavevector, the first 6 carry 18, 27, 22, 6, 7 and 4%, and the other 66 together 15%.", "These are the 8 modes with the largest shares of the heat on this mesh of 270 wavevectors, each with its number of equivalent wavevectors, its frequency, speed and lifetime, and their joint share: branch 3 at q = (1/5, 0, 1/9), ×4, 40 cm⁻¹, 4.5 km/s, 8.6 ps, 3.3%; branch 2 at q = (1/5, 0, 0), ×2, 18 cm⁻¹, 3.2 km/s, 28 ps, 2.6%; branch 3 at q = (1/5, 1/3, 1/9), ×8, 49 cm⁻¹, 3.9 km/s, 4.1 ps, 2.4%; branch 2 at q = (0, 0, 1/9), ×2, 20 cm⁻¹, 3.2 km/s, 21 ps, 2.3%; branch 2 at q = (1/5, 1/3, 0), ×4, 27 cm⁻¹, 2.8 km/s, 11 ps, 1.8%; branch 3 at q = (0, 1/3, 0), ×2, 33 cm⁻¹, 4.0 km/s, 7.2 ps, 1.8%; branch 2 at q = (0, 1/3, 1/9), ×4, 27 cm⁻¹, 2.8 km/s, 10 ps, 1.7%; branch 1 at q = (0, 0, 1/9), ×2, 16 cm⁻¹, 2.5 km/s, 24 ps, 1.7%. The modes nearest Γ also stand for the longer waves that the mesh misses, so their shares, and those of the lowest frequencies, depend on the mesh. The four-phonon rates are sampled at random, so the lifetime and share of a mode that is scattered mostly that way can be far off.", "It would be 22% higher without four-phonon scattering, the same with one isotope of each element, and the same by relaxation times. Tunnelling between modes gives 21% of it, or 0.26 W/(m K), which is left out of the shares of the heat above. Our own correction for the longest sound waves, which phono3py's mesh samples poorly, gives 10% of the conductivity. In grains of 100 nm, whose walls scatter every phonon, it is 1.09 W/(m K), or 89% as much. That includes 0.26 W/(m K) of tunnelling, which was calculated again with the walls' scattering added to the modes' widths. Of the heat in those grains, tunnelling aside, half is carried below 55 cm⁻¹ and nine tenths below 101, and the lowest three branches carry 63%. With tunnelling, the conductivity within such a grain is 1.29 W/(m K) along a, 0.73 along b and 1.23 along c. Tunnelling isn't calculated again for the mean values without four-phonon scattering and with one isotope of each element, but is held at 0.26 W/(m K).", "By the fitted force constants, the lowest optical mode at Γ is 70 cm⁻¹, with 63% of its kinetic energy on As (44% on As1 and 19% on As2) and 29% on Ga; and the lowest mode of the waves that double the cell, at the zone-boundary point q = (1, 0, 0), is 39 cm⁻¹, moving the atoms mostly along a, with 58% of its kinetic energy on As (29% on As1 and 29% on As2) and 33% on Ga. Under 40 cm⁻¹ the fit can be off by tens of cm⁻¹, and can hide a weak instability. A mode can be low because its atoms are heavy, so these shares needn't show which atom is held most loosely.", "At 600 K its phonons are strongly damped. Heat then also shifts their frequencies, which is left out, and can change the value by a third or more.", "A separate calculation of its harmonic spectrum, by frozen waves, found no imaginary mode at its own wavevectors."]}, "run_times": {"this_property": ["Drawing of randomly displaced supercells: 2 s on 4 vCPUs (AMD EPYC).", "r²SCAN single point, 62 runs: from 13 s (96 atoms, 3 k-points) to 56 s (120 atoms, 9 k-points) on 16 vCPUs (AMD EPYC), summing to 25 min.", "r²SCAN DFPT permittivity and Born charges with their ground state (24 atoms, 54 k-points, further k-points of its own for the field's response): 2.4 min on 16 vCPUs (AMD EPYC).", "phono3py and FourPhonon, phonon Boltzmann transport with three-phonon scattering and randomly sampled four-phonon processes, after a fit of force constants to given forces (24 atoms, 270 three-phonon q-points): 4.4 min on 16 vCPUs (AMD EPYC).", "Together these used 8.5 vCPU-hours."]}}